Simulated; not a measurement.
{"series": "the reactions of one O vacancy (at O200, a vacancy of O) in a stack of SiO₂ on strained Si₀.₇₅Ge₀.₂₅(001), by the reagent", "what_changes": "the reagent", "about": "These values are gathered from the members' own records, and the series may have further members that aren't given here. A pair of members is compared in the methods that have both. The methods disagree on it if two put it in opposite orders, each by more than any stated margin, and it's otherwise too close to tell if one is within that margin. Signs are counted likewise. A percentage is null where the mean size is within the margin. Agreement between methods doesn't show that they're right.", "quantities": [{"quantity": "the barrier from the start, in eV", "methods_and_checks": ["Plane-wave PAW DFT, with waves that fade out about a cutoff of 510 eV and end at 561, the one k-point (¼, ¼, ¼) and 0.01 eV of Gaussian smearing. A learned potential proposed each route, and r²SCAN and HSE06 each relaxed its ends and its elastic band, unless a member's note says otherwise. The other hybrids are single points on HSE06's path, and the other functionals on r²SCAN's. Each member has its own lowest route, so the partner atoms can differ, as well as what the series changes. A route has a start and an end. Each is this route's own local minimum, with the reactants or the products side by side, and their lowest form can lie well under it. A site alone was relaxed once from the clean stack's structure, with no search for lower forms. Against 10 measured activation energies of H₂'s reaction with dangling bonds and of the H's loss, with zero-point terms, HSE06 was 0.35 eV off on average (16% of their size). That missed our marks, but beat predicting no change between like cases. The others' mean misses were: HISS 0.36 eV (17%), r²SCAN 0.39 eV (18%). At the Si and Ge of a channel, its barriers counted from H₂ in the gas were on average 0.33 eV too low (21%), and its energies to free an H atom 0.48 eV too high (18%). Some of the measured barriers count from H₂ dissolved in the oxide, which could move that first error by 0.1 eV (6%) either way. Those are all in Si, SiGe, SiC or SiO₂, and no other material's, passivant's or step's energy was checked. On SiO₂ on strained Si₀.₇₅Ge₀.₂₅(001): The disorder of so small a cell leaves a built-in field of about 0.5 V/nm in the film, in HSE06, which shifts its levels with depth. The alloy's order has two planes of pure Si and two of half Ge in turn, which a trend with depth will follow. The three planes beside interface 2 have no Ge."], "members": [{"member": "HCl", "note": "The step is Si–Si + HCl → Si–Cl + H–Si. In HSE06 and r²SCAN an atom over 5 Å away moves by over 0.4 Å between the ends, so the energies may include a change in the stack itself.", "HSE06": 1.06, "HISS": 1.14, "r²SCAN": 0.93, "r²SCAN+rVV10": 0.93, "RPBE": 1.02}, {"member": "HF", "note": "The step is Si–Si + HF → Si–F + H–Si. In HSE06 and r²SCAN an atom over 5 Å away moves by over 0.4 Å between the ends, so the energies may include a change in the stack itself.", "HSE06": 1.14, "HISS": 1.19, "r²SCAN": 1.05, "r²SCAN+rVV10": 1.07, "RPBE": 1.11}, {"member": "H₂", "note": "The step is Si–Si + H₂ → Si–H + H–Si. In HSE06 and r²SCAN an atom over 5 Å away moves by over 0.4 Å between the ends, so the energies may include a change in the stack itself. In r²SCAN another route's start, with the reactants placed otherwise, lies 0.21 eV under this one's, so the barrier from there is that much higher.", "HSE06": 1.83, "HISS": 1.91, "r²SCAN": 1.8, "r²SCAN+rVV10": 1.81, "RPBE": 1.87}, {"member": "H₂O", "note": "The step is Si–Si + H₂O → Si–OH + H–Si.", "HSE06": 1.08, "HISS": 1.1, "r²SCAN": 1.07, "r²SCAN+rVV10": 1.09, "RPBE": 1.13}, {"member": "NH₃", "note": "The step is Si–Si + NH₃ → Si–NH₂ + H–Si. In HSE06 and r²SCAN the program warned that an end may lie above its minimum, which would make the barrier from it too low. In HSE06 the path passes a well of at least 0.38 eV, so it is more than one step, and only one of its tops was climbed. In HSE06 the path dips at least 0.38 eV under its end on that side of the top, so the barrier from that dip is higher. In r²SCAN an atom over 5 Å away moves by over 0.4 Å between the ends, so the energies may include a change in the stack itself. In r²SCAN the path passes a well of at least 0.35 eV, so it is more than one step, and only one of its tops was climbed. In r²SCAN the path dips at least 0.35 eV under its end on that side of the top, so the barrier from that dip is higher.", "HSE06": 0.88, "HISS": 0.86, "r²SCAN": 0.9, "r²SCAN+rVV10": 0.91, "RPBE": 0.96}], "agreement": {"margin": 0.05, "all methods": {"on_each_member's_sign": {"agree": 5, "disagree": 0}, "on_each_pair's_order": {"agree": 6, "disagree": 0, "too_close_to_tell": 4}}, "HISS against HSE06": {"on_each_member's_sign": {"agree": 5, "disagree": 0}, "on_each_pair's_order": {"agree": 8, "disagree": 0, "too_close_to_tell": 2}, "mean_difference": 0.042, "mean_absolute_difference_as_percent_of_the_mean_size": 4.2, "mean_absolute_difference_in_changes_between_members_as_percent_of_their_mean_size": 13.1}, "r²SCAN against HSE06": {"on_each_member's_sign": {"agree": 5, "disagree": 0}, "on_each_pair's_order": {"agree": 7, "disagree": 0, "too_close_to_tell": 3}, "mean_difference": -0.048, "mean_absolute_difference_as_percent_of_the_mean_size": 4.7, "mean_absolute_difference_in_changes_between_members_as_percent_of_their_mean_size": 19.2}, "r²SCAN+rVV10 against HSE06": {"on_each_member's_sign": {"agree": 5, "disagree": 0}, "on_each_pair's_order": {"agree": 7, "disagree": 0, "too_close_to_tell": 3}, "mean_difference": -0.036, "mean_absolute_difference_as_percent_of_the_mean_size": 4.3, "mean_absolute_difference_in_changes_between_members_as_percent_of_their_mean_size": 20.2}, "RPBE against HSE06": {"on_each_member's_sign": {"agree": 5, "disagree": 0}, "on_each_pair's_order": {"agree": 8, "disagree": 0, "too_close_to_tell": 2}, "mean_difference": 0.02, "mean_absolute_difference_as_percent_of_the_mean_size": 4.0, "mean_absolute_difference_in_changes_between_members_as_percent_of_their_mean_size": 16.2}}}, {"quantity": "the reverse barrier, in eV", "methods_and_checks": ["Plane-wave PAW DFT, with waves that fade out about a cutoff of 510 eV and end at 561, the one k-point (¼, ¼, ¼) and 0.01 eV of Gaussian smearing. A learned potential proposed each route, and r²SCAN and HSE06 each relaxed its ends and its elastic band, unless a member's note says otherwise. The other hybrids are single points on HSE06's path, and the other functionals on r²SCAN's. Each member has its own lowest route, so the partner atoms can differ, as well as what the series changes. A route has a start and an end. Each is this route's own local minimum, with the reactants or the products side by side, and their lowest form can lie well under it. A site alone was relaxed once from the clean stack's structure, with no search for lower forms. Against 10 measured activation energies of H₂'s reaction with dangling bonds and of the H's loss, with zero-point terms, HSE06 was 0.35 eV off on average (16% of their size). That missed our marks, but beat predicting no change between like cases. The others' mean misses were: HISS 0.36 eV (17%), r²SCAN 0.39 eV (18%). At the Si and Ge of a channel, its barriers counted from H₂ in the gas were on average 0.33 eV too low (21%), and its energies to free an H atom 0.48 eV too high (18%). Some of the measured barriers count from H₂ dissolved in the oxide, which could move that first error by 0.1 eV (6%) either way. Those are all in Si, SiGe, SiC or SiO₂, and no other material's, passivant's or step's energy was checked. On SiO₂ on strained Si₀.₇₅Ge₀.₂₅(001): The disorder of so small a cell leaves a built-in field of about 0.5 V/nm in the film, in HSE06, which shifts its levels with depth. The alloy's order has two planes of pure Si and two of half Ge in turn, which a trend with depth will follow. The three planes beside interface 2 have no Ge."], "members": [{"member": "HCl", "note": "The step is Si–Si + HCl → Si–Cl + H–Si. In HSE06 and r²SCAN an atom over 5 Å away moves by over 0.4 Å between the ends, so the energies may include a change in the stack itself.", "HSE06": 2.42, "HISS": 2.76, "r²SCAN": 2.26, "r²SCAN+rVV10": 2.22, "RPBE": 1.89}, {"member": "HF", "note": "The step is Si–Si + HF → Si–F + H–Si. In HSE06 and r²SCAN an atom over 5 Å away moves by over 0.4 Å between the ends, so the energies may include a change in the stack itself.", "HSE06": 2.6, "HISS": 2.95, "r²SCAN": 2.54, "r²SCAN+rVV10": 2.5, "RPBE": 2.1}, {"member": "H₂", "note": "The step is Si–Si + H₂ → Si–H + H–Si. In HSE06 and r²SCAN an atom over 5 Å away moves by over 0.4 Å between the ends, so the energies may include a change in the stack itself. In r²SCAN another route's start, with the reactants placed otherwise, lies 0.21 eV under this one's, so the barrier from there is that much higher.", "HSE06": 2.48, "HISS": 2.78, "r²SCAN": 2.36, "r²SCAN+rVV10": 2.32, "RPBE": 2.14}, {"member": "H₂O", "note": "The step is Si–Si + H₂O → Si–OH + H–Si.", "HSE06": 2.19, "HISS": 2.48, "r²SCAN": 2.21, "r²SCAN+rVV10": 2.17, "RPBE": 1.86}, {"member": "NH₃", "note": "The step is Si–Si + NH₃ → Si–NH₂ + H–Si. In HSE06 and r²SCAN the program warned that an end may lie above its minimum, which would make the barrier from it too low. In HSE06 the path passes a well of at least 0.38 eV, so it is more than one step, and only one of its tops was climbed. In HSE06 the path dips at least 0.38 eV under its end on that side of the top, so the barrier from that dip is higher. In r²SCAN an atom over 5 Å away moves by over 0.4 Å between the ends, so the energies may include a change in the stack itself. In r²SCAN the path passes a well of at least 0.35 eV, so it is more than one step, and only one of its tops was climbed. In r²SCAN the path dips at least 0.35 eV under its end on that side of the top, so the barrier from that dip is higher.", "HSE06": 1.0, "HISS": 1.08, "r²SCAN": 1.05, "r²SCAN+rVV10": 1.03, "RPBE": 0.99}], "agreement": {"margin": 0.05, "all methods": {"on_each_member's_sign": {"agree": 5, "disagree": 0}, "on_each_pair's_order": {"agree": 7, "disagree": 0, "too_close_to_tell": 3}}, "HISS against HSE06": {"on_each_member's_sign": {"agree": 5, "disagree": 0}, "on_each_pair's_order": {"agree": 9, "disagree": 0, "too_close_to_tell": 1}, "mean_difference": 0.272, "mean_absolute_difference_as_percent_of_the_mean_size": 12.7, "mean_absolute_difference_in_changes_between_members_as_percent_of_their_mean_size": 16.9}, "r²SCAN against HSE06": {"on_each_member's_sign": {"agree": 5, "disagree": 0}, "on_each_pair's_order": {"agree": 9, "disagree": 0, "too_close_to_tell": 1}, "mean_difference": -0.054, "mean_absolute_difference_as_percent_of_the_mean_size": 3.8, "mean_absolute_difference_in_changes_between_members_as_percent_of_their_mean_size": 16.0}, "r²SCAN+rVV10 against HSE06": {"on_each_member's_sign": {"agree": 5, "disagree": 0}, "on_each_pair's_order": {"agree": 9, "disagree": 0, "too_close_to_tell": 1}, "mean_difference": -0.09, "mean_absolute_difference_as_percent_of_the_mean_size": 4.8, "mean_absolute_difference_in_changes_between_members_as_percent_of_their_mean_size": 17.2}, "RPBE against HSE06": {"on_each_member's_sign": {"agree": 5, "disagree": 0}, "on_each_pair's_order": {"agree": 8, "disagree": 0, "too_close_to_tell": 2}, "mean_difference": -0.342, "mean_absolute_difference_as_percent_of_the_mean_size": 16.0, "mean_absolute_difference_in_changes_between_members_as_percent_of_their_mean_size": 34.7}}}, {"quantity": "the reaction energy, in eV", "methods_and_checks": ["Plane-wave PAW DFT, with waves that fade out about a cutoff of 510 eV and end at 561, the one k-point (¼, ¼, ¼) and 0.01 eV of Gaussian smearing. A learned potential proposed each route, and r²SCAN and HSE06 each relaxed its ends and its elastic band, unless a member's note says otherwise. The other hybrids are single points on HSE06's path, and the other functionals on r²SCAN's. Each member has its own lowest route, so the partner atoms can differ, as well as what the series changes. A route has a start and an end. Each is this route's own local minimum, with the reactants or the products side by side, and their lowest form can lie well under it. A site alone was relaxed once from the clean stack's structure, with no search for lower forms. Against 10 measured activation energies of H₂'s reaction with dangling bonds and of the H's loss, with zero-point terms, HSE06 was 0.35 eV off on average (16% of their size). That missed our marks, but beat predicting no change between like cases. The others' mean misses were: HISS 0.36 eV (17%), r²SCAN 0.39 eV (18%). At the Si and Ge of a channel, its barriers counted from H₂ in the gas were on average 0.33 eV too low (21%), and its energies to free an H atom 0.48 eV too high (18%). Some of the measured barriers count from H₂ dissolved in the oxide, which could move that first error by 0.1 eV (6%) either way. Those are all in Si, SiGe, SiC or SiO₂, and no other material's, passivant's or step's energy was checked. On SiO₂ on strained Si₀.₇₅Ge₀.₂₅(001): The disorder of so small a cell leaves a built-in field of about 0.5 V/nm in the film, in HSE06, which shifts its levels with depth. The alloy's order has two planes of pure Si and two of half Ge in turn, which a trend with depth will follow. The three planes beside interface 2 have no Ge."], "members": [{"member": "HCl", "note": "The step is Si–Si + HCl → Si–Cl + H–Si. In HSE06 and r²SCAN an atom over 5 Å away moves by over 0.4 Å between the ends, so the energies may include a change in the stack itself.", "HSE06": -1.36, "HISS": -1.62, "r²SCAN": -1.34, "r²SCAN+rVV10": -1.28, "RPBE": -0.87}, {"member": "HF", "note": "The step is Si–Si + HF → Si–F + H–Si. In HSE06 and r²SCAN an atom over 5 Å away moves by over 0.4 Å between the ends, so the energies may include a change in the stack itself.", "HSE06": -1.46, "HISS": -1.76, "r²SCAN": -1.49, "r²SCAN+rVV10": -1.44, "RPBE": -1.0}, {"member": "H₂", "note": "The step is Si–Si + H₂ → Si–H + H–Si. In HSE06 and r²SCAN an atom over 5 Å away moves by over 0.4 Å between the ends, so the energies may include a change in the stack itself. In r²SCAN another route's start, with the reactants placed otherwise, lies 0.21 eV under this one's, so the barrier from there is that much higher.", "HSE06": -0.65, "HISS": -0.87, "r²SCAN": -0.57, "r²SCAN+rVV10": -0.51, "RPBE": -0.27}, {"member": "H₂O", "note": "The step is Si–Si + H₂O → Si–OH + H–Si.", "HSE06": -1.11, "HISS": -1.38, "r²SCAN": -1.14, "r²SCAN+rVV10": -1.08, "RPBE": -0.73}, {"member": "NH₃", "note": "The step is Si–Si + NH₃ → Si–NH₂ + H–Si. In HSE06 and r²SCAN the program warned that an end may lie above its minimum, which would make the barrier from it too low. In HSE06 the path passes a well of at least 0.38 eV, so it is more than one step, and only one of its tops was climbed. In HSE06 the path dips at least 0.38 eV under its end on that side of the top, so the barrier from that dip is higher. In r²SCAN an atom over 5 Å away moves by over 0.4 Å between the ends, so the energies may include a change in the stack itself. In r²SCAN the path passes a well of at least 0.35 eV, so it is more than one step, and only one of its tops was climbed. In r²SCAN the path dips at least 0.35 eV under its end on that side of the top, so the barrier from that dip is higher.", "HSE06": -0.12, "HISS": -0.23, "r²SCAN": -0.15, "r²SCAN+rVV10": -0.12, "RPBE": -0.03}], "agreement": {"margin": 0.05, "all methods": {"on_each_member's_sign": {"agree": 4, "disagree": 0, "too_close_to_tell": 1}, "on_each_pair's_order": {"agree": 10, "disagree": 0}}, "HISS against HSE06": {"on_each_member's_sign": {"agree": 5, "disagree": 0}, "on_each_pair's_order": {"agree": 10, "disagree": 0}, "mean_difference": -0.232, "mean_absolute_difference_as_percent_of_the_mean_size": 24.7, "mean_absolute_difference_in_changes_between_members_as_percent_of_their_mean_size": 12.7}, "r²SCAN against HSE06": {"on_each_member's_sign": {"agree": 5, "disagree": 0}, "on_each_pair's_order": {"agree": 10, "disagree": 0}, "mean_difference": 0.002, "mean_absolute_difference_as_percent_of_the_mean_size": 4.0, "mean_absolute_difference_in_changes_between_members_as_percent_of_their_mean_size": 8.0}, "r²SCAN+rVV10 against HSE06": {"on_each_member's_sign": {"agree": 5, "disagree": 0}, "on_each_pair's_order": {"agree": 10, "disagree": 0}, "mean_difference": 0.054, "mean_absolute_difference_as_percent_of_the_mean_size": 5.7, "mean_absolute_difference_in_changes_between_members_as_percent_of_their_mean_size": 10.0}, "RPBE against HSE06": {"on_each_member's_sign": {"agree": 4, "disagree": 0, "too_close_to_tell": 1}, "on_each_pair's_order": {"agree": 10, "disagree": 0}, "mean_difference": 0.36, "mean_absolute_difference_as_percent_of_the_mean_size": 38.3, "mean_absolute_difference_in_changes_between_members_as_percent_of_their_mean_size": 26.0}}}, {"quantity": "the top's height over the separated reactants, with the site neutral, any molecule in the gas and any carrier at the band edge of Si₀.₇₅Ge₀.₂₅, in eV", "methods_and_checks": ["Plane-wave PAW DFT, with waves that fade out about a cutoff of 510 eV and end at 561, the one k-point (¼, ¼, ¼) and 0.01 eV of Gaussian smearing. A learned potential proposed each route, and r²SCAN and HSE06 each relaxed its ends and its elastic band, unless a member's note says otherwise. The other hybrids are single points on HSE06's path, and the other functionals on r²SCAN's. Each member has its own lowest route, so the partner atoms can differ, as well as what the series changes. A route has a start and an end. Each is this route's own local minimum, with the reactants or the products side by side, and their lowest form can lie well under it. A site alone was relaxed once from the clean stack's structure, with no search for lower forms. Against 10 measured activation energies of H₂'s reaction with dangling bonds and of the H's loss, with zero-point terms, HSE06 was 0.35 eV off on average (16% of their size). That missed our marks, but beat predicting no change between like cases. The others' mean misses were: HISS 0.36 eV (17%), r²SCAN 0.39 eV (18%). At the Si and Ge of a channel, its barriers counted from H₂ in the gas were on average 0.33 eV too low (21%), and its energies to free an H atom 0.48 eV too high (18%). Some of the measured barriers count from H₂ dissolved in the oxide, which could move that first error by 0.1 eV (6%) either way. Those are all in Si, SiGe, SiC or SiO₂, and no other material's, passivant's or step's energy was checked. On SiO₂ on strained Si₀.₇₅Ge₀.₂₅(001): The disorder of so small a cell leaves a built-in field of about 0.5 V/nm in the film, in HSE06, which shifts its levels with depth. The alloy's order has two planes of pure Si and two of half Ge in turn, which a trend with depth will follow. The three planes beside interface 2 have no Ge."], "members": [{"member": "HCl", "note": "The step is Si–Si + HCl → Si–Cl + H–Si. In HSE06 and r²SCAN an atom over 5 Å away moves by over 0.4 Å between the ends, so the energies may include a change in the stack itself.", "HSE06": 1.99, "HISS": 2.0, "r²SCAN": 1.63, "r²SCAN+rVV10": 1.34, "RPBE": 2.46}, {"member": "HF", "note": "The step is Si–Si + HF → Si–F + H–Si. In HSE06 and r²SCAN an atom over 5 Å away moves by over 0.4 Å between the ends, so the energies may include a change in the stack itself.", "HSE06": 1.14, "HISS": 1.13, "r²SCAN": 0.84, "r²SCAN+rVV10": 0.69, "RPBE": 1.49}, {"member": "H₂", "note": "The step is Si–Si + H₂ → Si–H + H–Si. In HSE06 and r²SCAN an atom over 5 Å away moves by over 0.4 Å between the ends, so the energies may include a change in the stack itself. In r²SCAN another route's start, with the reactants placed otherwise, lies 0.21 eV under this one's, so the barrier from there is that much higher.", "HSE06": 2.12, "HISS": 2.15, "r²SCAN": 2.01, "r²SCAN+rVV10": 1.92, "RPBE": 2.45}, {"member": "H₂O", "note": "The step is Si–Si + H₂O → Si–OH + H–Si.", "HSE06": 1.12, "HISS": 1.07, "r²SCAN": 0.88, "r²SCAN+rVV10": 0.68, "RPBE": 1.72}, {"member": "NH₃", "note": "The step is Si–Si + NH₃ → Si–NH₂ + H–Si. In HSE06 and r²SCAN the program warned that an end may lie above its minimum, which would make the barrier from it too low. In HSE06 the path passes a well of at least 0.38 eV, so it is more than one step, and only one of its tops was climbed. In HSE06 the path dips at least 0.38 eV under its end on that side of the top, so the barrier from that dip is higher. In r²SCAN an atom over 5 Å away moves by over 0.4 Å between the ends, so the energies may include a change in the stack itself. In r²SCAN the path passes a well of at least 0.35 eV, so it is more than one step, and only one of its tops was climbed. In r²SCAN the path dips at least 0.35 eV under its end on that side of the top, so the barrier from that dip is higher.", "HSE06": 1.07, "HISS": 0.96, "r²SCAN": 0.86, "r²SCAN+rVV10": 0.61, "RPBE": 1.81}], "agreement": {"margin": 0.05, "all methods": {"on_each_member's_sign": {"agree": 5, "disagree": 0}, "on_each_pair's_order": {"agree": 6, "disagree": 3, "too_close_to_tell": 1}}, "HISS against HSE06": {"on_each_member's_sign": {"agree": 5, "disagree": 0}, "on_each_pair's_order": {"agree": 8, "disagree": 0, "too_close_to_tell": 2}, "mean_difference": -0.026, "mean_absolute_difference_as_percent_of_the_mean_size": 2.8, "mean_absolute_difference_in_changes_between_members_as_percent_of_their_mean_size": 11.4}, "r²SCAN against HSE06": {"on_each_member's_sign": {"agree": 5, "disagree": 0}, "on_each_pair's_order": {"agree": 7, "disagree": 0, "too_close_to_tell": 3}, "mean_difference": -0.244, "mean_absolute_difference_as_percent_of_the_mean_size": 16.4, "mean_absolute_difference_in_changes_between_members_as_percent_of_their_mean_size": 19.9}, "r²SCAN+rVV10 against HSE06": {"on_each_member's_sign": {"agree": 5, "disagree": 0}, "on_each_pair's_order": {"agree": 8, "disagree": 0, "too_close_to_tell": 2}, "mean_difference": -0.44, "mean_absolute_difference_as_percent_of_the_mean_size": 29.6, "mean_absolute_difference_in_changes_between_members_as_percent_of_their_mean_size": 31.0}, "RPBE against HSE06": {"on_each_member's_sign": {"agree": 5, "disagree": 0}, "on_each_pair's_order": {"agree": 6, "disagree": 1, "too_close_to_tell": 3}, "mean_difference": 0.498, "mean_absolute_difference_as_percent_of_the_mean_size": 33.5, "mean_absolute_difference_in_changes_between_members_as_percent_of_their_mean_size": 36.0}}}]}